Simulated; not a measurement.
{"series": "The ions of MoO2X, in the gas", "what_changes": "the ligand X", "about": "These values are gathered from the members' own records, and the series may have further members that aren't given here. A pair of members is compared in the methods that have both. The methods disagree on it if two put it in opposite orders, each by more than any stated margin, and it's otherwise too close to tell if one is within that margin. Signs are counted likewise. A percentage is null where the mean size is within the margin. Agreement between methods doesn't show that they're right.", "quantities": [{"quantity": "the vertical ionisation energy, in eV", "methods_and_checks": ["Single points in PySCF, in a triple-zeta basis with diffuse functions (quadruple zeta for CCSD(T)), on ωB97X-D3(BJ) structures, with a shared spin–orbit shift and, unless the value is vertical, zero-point energy. A member may never have been made. The check that follows covers only the members that are marked as within it. On 24 measured vertical ionisation energies of transition metals' compounds (d⁰ and d¹⁰ halides and oxides, metallocenes and two carbonyls), ωB97M-V is off by a mean of 0.22 eV (2.3%), which passes the limit of 5% that was set beforehand, as do its trends."], "members": [{"member": "MoO2H (X = H)", "ωB97M-V": 9.33, "PBE0-D3(BJ)": 9.33, "r²SCAN-D4": 9.22, "B2GP-PLYP-D3(BJ)": 8.88, "CCSD(T)": 9.04}, {"member": "MoO2Me (X = Me)", "ωB97M-V": 8.91, "PBE0-D3(BJ)": 8.88, "r²SCAN-D4": 8.74, "B2GP-PLYP-D3(BJ)": 8.5, "CCSD(T)": 8.69}, {"member": "MoO2Et (X = Et)", "note": "MoO2Et has 1 further Mo–H contact at a bonding distance (2.01 Å).", "ωB97M-V": 8.43, "PBE0-D3(BJ)": 8.41, "r²SCAN-D4": 8.28, "B2GP-PLYP-D3(BJ)": 8.05, "CCSD(T)": 8.24}, {"member": "MoO2F (X = F)", "ωB97M-V": 9.93, "PBE0-D3(BJ)": 9.93, "r²SCAN-D4": 9.75, "B2GP-PLYP-D3(BJ)": 9.48, "CCSD(T)": 9.71}, {"member": "MoO2Cl (X = Cl)", "ωB97M-V": 9.73, "PBE0-D3(BJ)": 9.68, "r²SCAN-D4": 9.51, "B2GP-PLYP-D3(BJ)": 9.26, "CCSD(T)": 9.5}, {"member": "MoO2Br (X = Br)", "ωB97M-V": 9.6, "PBE0-D3(BJ)": 9.52, "r²SCAN-D4": 9.35, "B2GP-PLYP-D3(BJ)": 9.1, "CCSD(T)": 9.35}, {"member": "MoO2I (X = I)", "ωB97M-V": 9.36, "PBE0-D3(BJ)": 9.24, "r²SCAN-D4": 9.07, "B2GP-PLYP-D3(BJ)": 8.8, "CCSD(T)": 9.05}, {"member": "MoO2(NH2) (X = NH2, amido)", "ωB97M-V": 8.91, "PBE0-D3(BJ)": 8.87, "r²SCAN-D4": 8.72, "B2GP-PLYP-D3(BJ)": 8.49, "CCSD(T)": 8.69}, {"member": "MoO2(NMe2) (X = NMe2, dimethylamido)", "ωB97M-V": 8.38, "PBE0-D3(BJ)": 8.31, "r²SCAN-D4": 8.16, "B2GP-PLYP-D3(BJ)": 7.96, "CCSD(T)": 8.18}, {"member": "MoO2(NEtMe) (X = NEtMe, ethylmethylamido)", "ωB97M-V": 8.35, "PBE0-D3(BJ)": 8.27, "r²SCAN-D4": 8.13, "B2GP-PLYP-D3(BJ)": 7.93, "CCSD(T)": 8.16}, {"member": "MoO2(NEt2) (X = NEt2, diethylamido)", "ωB97M-V": 8.24, "PBE0-D3(BJ)": 8.15, "r²SCAN-D4": 8.01, "B2GP-PLYP-D3(BJ)": 7.81}, {"member": "MoO2(OH) (X = OH, hydroxo)", "ωB97M-V": 9.35, "PBE0-D3(BJ)": 9.33, "r²SCAN-D4": 9.15, "B2GP-PLYP-D3(BJ)": 8.91, "CCSD(T)": 9.13}, {"member": "MoO2(OMe) (X = OMe, methoxo)", "ωB97M-V": 9.01, "PBE0-D3(BJ)": 8.95, "r²SCAN-D4": 8.76, "B2GP-PLYP-D3(BJ)": 8.54, "CCSD(T)": 8.78}, {"member": "MoO2(OEt) (X = OEt, ethoxo)", "ωB97M-V": 8.93, "PBE0-D3(BJ)": 8.85, "r²SCAN-D4": 8.66, "B2GP-PLYP-D3(BJ)": 8.45, "CCSD(T)": 8.7}, {"member": "MoO2(OiPr) (X = OiPr, isopropoxo)", "ωB97M-V": 8.83, "PBE0-D3(BJ)": 8.75, "r²SCAN-D4": 8.56, "B2GP-PLYP-D3(BJ)": 8.35, "CCSD(T)": 8.6}, {"member": "MoO2(acac) (X = acac, acetylacetonato)", "ωB97M-V": 7.79, "PBE0-D3(BJ)": 7.66, "r²SCAN-D4": 7.36, "B2GP-PLYP-D3(BJ)": 7.26}, {"member": "MoO2(Me-amd) (X = Me-amd, N,N'-dimethylacetamidinato)", "ωB97M-V": 7.78, "PBE0-D3(BJ)": 7.66, "r²SCAN-D4": 7.44, "B2GP-PLYP-D3(BJ)": 7.27}], "agreement": {"margin": 0.05, "all methods": {"on_each_member's_sign": {"agree": 17, "disagree": 0}, "on_each_pair's_order": {"agree": 125, "disagree": 1, "too_close_to_tell": 10}}, "PBE0-D3(BJ) against ωB97M-V": {"on_each_member's_sign": {"agree": 17, "disagree": 0}, "on_each_pair's_order": {"agree": 127, "disagree": 0, "too_close_to_tell": 9}, "mean_difference": -0.0629, "mean_absolute_difference_as_percent_of_the_mean_size": 0.7, "mean_absolute_difference_in_changes_between_members_as_percent_of_their_mean_size": 6.3}, "r²SCAN-D4 against ωB97M-V": {"on_each_member's_sign": {"agree": 17, "disagree": 0}, "on_each_pair's_order": {"agree": 125, "disagree": 0, "too_close_to_tell": 11}, "mean_difference": -0.235, "mean_absolute_difference_as_percent_of_the_mean_size": 2.6, "mean_absolute_difference_in_changes_between_members_as_percent_of_their_mean_size": 11.0}, "B2GP-PLYP-D3(BJ) against ωB97M-V": {"on_each_member's_sign": {"agree": 17, "disagree": 0}, "on_each_pair's_order": {"agree": 125, "disagree": 0, "too_close_to_tell": 11}, "mean_difference": -0.46, "mean_absolute_difference_as_percent_of_the_mean_size": 5.2, "mean_absolute_difference_in_changes_between_members_as_percent_of_their_mean_size": 7.2}, "CCSD(T) against ωB97M-V": {"on_each_member's_sign": {"agree": 14, "disagree": 0}, "on_each_pair's_order": {"agree": 83, "disagree": 0, "too_close_to_tell": 8}, "mean_difference": -0.231, "mean_absolute_difference_as_percent_of_the_mean_size": 2.5, "mean_absolute_difference_in_changes_between_members_as_percent_of_their_mean_size": 6.2}}}, {"quantity": "the adiabatic ionisation energy, in eV", "methods_and_checks": ["Single points in PySCF, in a triple-zeta basis with diffuse functions (quadruple zeta for CCSD(T)), on ωB97X-D3(BJ) structures, with a shared spin–orbit shift and, unless the value is vertical, zero-point energy. A member may never have been made. Each ion has the lowest form that any start reached. Other isomers weren't searched for, and may lie lower. The check that follows covers only the members that are marked as within it. On 23 measured adiabatic ionisation energies of transition metals' compounds (small oxides, carbonyls, Cp compounds and three monofluorides), ωB97M-V is off by a mean of 0.22 eV (2.9%), which passes the limit of 5% that was set beforehand, as do its trends."], "members": [{"member": "MoO2H (X = H)", "note": "MoO2H⁺ has 1 stretched or broken Mo–H bond (2.69 Å) and 1 new O–H contact at a bonding distance (0.97 Å). So this value isn't comparable with an intact ion's. ωB97M-V is 0.37 eV from CCSD(T) for this value, so the main value is unsure.", "ωB97M-V": 7.8, "PBE0-D3(BJ)": 7.92, "r²SCAN-D4": 8.32, "B2GP-PLYP-D3(BJ)": 8.22, "CCSD(T)": 8.17}, {"member": "MoO2Me (X = Me)", "ωB97M-V": 8.64, "PBE0-D3(BJ)": 8.59, "r²SCAN-D4": 8.52, "B2GP-PLYP-D3(BJ)": 8.3, "CCSD(T)": 8.47}, {"member": "MoO2Et (X = Et)", "note": "MoO2Et has 1 further Mo–H contact at a bonding distance (2.01 Å).", "ωB97M-V": 8.26, "PBE0-D3(BJ)": 8.24, "r²SCAN-D4": 8.18, "B2GP-PLYP-D3(BJ)": 7.99, "CCSD(T)": 8.15}, {"member": "MoO2F (X = F)", "ωB97M-V": 9.64, "PBE0-D3(BJ)": 9.6, "r²SCAN-D4": 9.47, "B2GP-PLYP-D3(BJ)": 9.3, "CCSD(T)": 9.51}, {"member": "MoO2Cl (X = Cl)", "ωB97M-V": 9.43, "PBE0-D3(BJ)": 9.35, "r²SCAN-D4": 9.22, "B2GP-PLYP-D3(BJ)": 9.06, "CCSD(T)": 9.29}, {"member": "MoO2Br (X = Br)", "ωB97M-V": 9.31, "PBE0-D3(BJ)": 9.2, "r²SCAN-D4": 9.08, "B2GP-PLYP-D3(BJ)": 8.91, "CCSD(T)": 9.15}, {"member": "MoO2I (X = I)", "ωB97M-V": 9.12, "PBE0-D3(BJ)": 8.98, "r²SCAN-D4": 8.85, "B2GP-PLYP-D3(BJ)": 8.66, "CCSD(T)": 8.91}, {"member": "MoO2(NH2) (X = NH2, amido)", "ωB97M-V": 8.61, "PBE0-D3(BJ)": 8.53, "r²SCAN-D4": 8.43, "B2GP-PLYP-D3(BJ)": 8.26, "CCSD(T)": 8.46}, {"member": "MoO2(NMe2) (X = NMe2, dimethylamido)", "ωB97M-V": 8.09, "PBE0-D3(BJ)": 7.97, "r²SCAN-D4": 7.85, "B2GP-PLYP-D3(BJ)": 7.66, "CCSD(T)": 7.89}, {"member": "MoO2(NEtMe) (X = NEtMe, ethylmethylamido)", "ωB97M-V": 8.03, "PBE0-D3(BJ)": 7.9, "r²SCAN-D4": 7.77, "B2GP-PLYP-D3(BJ)": 7.58, "CCSD(T)": 7.84}, {"member": "MoO2(NEt2) (X = NEt2, diethylamido)", "ωB97M-V": 7.93, "PBE0-D3(BJ)": 7.79, "r²SCAN-D4": 7.66, "B2GP-PLYP-D3(BJ)": 7.48}, {"member": "MoO2(OH) (X = OH, hydroxo)", "ωB97M-V": 9.05, "PBE0-D3(BJ)": 8.98, "r²SCAN-D4": 8.87, "B2GP-PLYP-D3(BJ)": 8.7, "CCSD(T)": 8.92}, {"member": "MoO2(OMe) (X = OMe, methoxo)", "ωB97M-V": 8.7, "PBE0-D3(BJ)": 8.6, "r²SCAN-D4": 8.47, "B2GP-PLYP-D3(BJ)": 8.3, "CCSD(T)": 8.53}, {"member": "MoO2(OEt) (X = OEt, ethoxo)", "ωB97M-V": 8.6, "PBE0-D3(BJ)": 8.49, "r²SCAN-D4": 8.35, "B2GP-PLYP-D3(BJ)": 8.19, "CCSD(T)": 8.43}, {"member": "MoO2(OiPr) (X = OiPr, isopropoxo)", "ωB97M-V": 8.51, "PBE0-D3(BJ)": 8.39, "r²SCAN-D4": 8.25, "B2GP-PLYP-D3(BJ)": 8.09, "CCSD(T)": 8.33}, {"member": "MoO2(acac) (X = acac, acetylacetonato)", "ωB97M-V": 7.26, "PBE0-D3(BJ)": 7.12, "r²SCAN-D4": 6.92, "B2GP-PLYP-D3(BJ)": 6.9}, {"member": "MoO2(Me-amd) (X = Me-amd, N,N'-dimethylacetamidinato)", "ωB97M-V": 7.39, "PBE0-D3(BJ)": 7.26, "r²SCAN-D4": 7.12, "B2GP-PLYP-D3(BJ)": 7.03}], "agreement": {"margin": 0.05, "all methods": {"on_each_member's_sign": {"agree": 17, "disagree": 0}, "on_each_pair's_order": {"agree": 122, "disagree": 5, "too_close_to_tell": 9}}, "PBE0-D3(BJ) against ωB97M-V": {"on_each_member's_sign": {"agree": 17, "disagree": 0}, "on_each_pair's_order": {"agree": 128, "disagree": 1, "too_close_to_tell": 7}, "mean_difference": -0.0859, "mean_absolute_difference_as_percent_of_the_mean_size": 1.2, "mean_absolute_difference_in_changes_between_members_as_percent_of_their_mean_size": 7.9}, "r²SCAN-D4 against ωB97M-V": {"on_each_member's_sign": {"agree": 17, "disagree": 0}, "on_each_pair's_order": {"agree": 124, "disagree": 5, "too_close_to_tell": 7}, "mean_difference": -0.179, "mean_absolute_difference_as_percent_of_the_mean_size": 2.8, "mean_absolute_difference_in_changes_between_members_as_percent_of_their_mean_size": 18.6}, "B2GP-PLYP-D3(BJ) against ωB97M-V": {"on_each_member's_sign": {"agree": 17, "disagree": 0}, "on_each_pair's_order": {"agree": 123, "disagree": 5, "too_close_to_tell": 8}, "mean_difference": -0.338, "mean_absolute_difference_as_percent_of_the_mean_size": 4.6, "mean_absolute_difference_in_changes_between_members_as_percent_of_their_mean_size": 18.1}, "CCSD(T) against ωB97M-V": {"on_each_member's_sign": {"agree": 14, "disagree": 0}, "on_each_pair's_order": {"agree": 83, "disagree": 2, "too_close_to_tell": 6}, "mean_difference": -0.124, "mean_absolute_difference_as_percent_of_the_mean_size": 2.0, "mean_absolute_difference_in_changes_between_members_as_percent_of_their_mean_size": 16.2}}}, {"quantity": "the adiabatic electron affinity, in eV", "methods_and_checks": ["Single points in PySCF, in a triple-zeta basis with diffuse functions (quadruple zeta for CCSD(T)), on ωB97X-D3(BJ) structures, with a shared spin–orbit shift and, unless the value is vertical, zero-point energy. A member may never have been made. Each ion has the lowest form that any start reached. Other isomers weren't searched for, and may lie lower. The check that follows covers only the members that are marked as within it. On 36 measured adiabatic electron affinities of transition metals' compounds (mostly oxides and carbonyls, with only two halides), ωB97M-V is off by a mean of 0.20 eV (9.8%), which passes the limit of 12% that was set beforehand, as do its trends."], "members": [{"member": "MoO2H (X = H)", "ωB97M-V": 2.33, "PBE0-D3(BJ)": 2.25, "r²SCAN-D4": 2.13, "B2GP-PLYP-D3(BJ)": 2.03, "CCSD(T)": 2.21}, {"member": "MoO2Me (X = Me)", "note": "The singlet of MoO2Me⁻ lies too close to its triplet to be sure of its spin.", "ωB97M-V": 1.99, "PBE0-D3(BJ)": 1.88, "r²SCAN-D4": 1.73, "B2GP-PLYP-D3(BJ)": 1.7, "CCSD(T)": 1.88}, {"member": "MoO2Et (X = Et)", "note": "MoO2Et has 1 further Mo–H contact at a bonding distance (2.01 Å). MoO2Et⁻ has 1 stretched or broken C–H bond (2.46 Å). So this value isn't comparable with an intact ion's.", "ωB97M-V": 2.73, "PBE0-D3(BJ)": 2.59, "r²SCAN-D4": 2.6, "B2GP-PLYP-D3(BJ)": 2.7, "CCSD(T)": 2.76}, {"member": "MoO2F (X = F)", "ωB97M-V": 2.33, "PBE0-D3(BJ)": 2.15, "r²SCAN-D4": 2.07, "B2GP-PLYP-D3(BJ)": 2.15, "CCSD(T)": 2.3}, {"member": "MoO2Cl (X = Cl)", "note": "The singlet of MoO2Cl⁻ lies too close to its triplet to be sure of its spin.", "ωB97M-V": 2.57, "PBE0-D3(BJ)": 2.48, "r²SCAN-D4": 2.33, "B2GP-PLYP-D3(BJ)": 2.28, "CCSD(T)": 2.4}, {"member": "MoO2Br (X = Br)", "note": "The singlet of MoO2Br⁻ lies too close to its triplet to be sure of its spin.", "ωB97M-V": 2.66, "PBE0-D3(BJ)": 2.55, "r²SCAN-D4": 2.4, "B2GP-PLYP-D3(BJ)": 2.35, "CCSD(T)": 2.49}, {"member": "MoO2I (X = I)", "ωB97M-V": 2.81, "PBE0-D3(BJ)": 2.68, "r²SCAN-D4": 2.53, "B2GP-PLYP-D3(BJ)": 2.45, "CCSD(T)": 2.6}, {"member": "MoO2(NH2) (X = NH2, amido)", "ωB97M-V": 1.71, "PBE0-D3(BJ)": 1.48, "r²SCAN-D4": 1.39, "B2GP-PLYP-D3(BJ)": 1.53, "CCSD(T)": 1.69}, {"member": "MoO2(NMe2) (X = NMe2, dimethylamido)", "ωB97M-V": 1.62, "PBE0-D3(BJ)": 1.4, "r²SCAN-D4": 1.32, "B2GP-PLYP-D3(BJ)": 1.43, "CCSD(T)": 1.58}, {"member": "MoO2(NEtMe) (X = NEtMe, ethylmethylamido)", "ωB97M-V": 1.64, "PBE0-D3(BJ)": 1.41, "r²SCAN-D4": 1.34, "B2GP-PLYP-D3(BJ)": 1.45, "CCSD(T)": 1.59}, {"member": "MoO2(NEt2) (X = NEt2, diethylamido)", "ωB97M-V": 1.63, "PBE0-D3(BJ)": 1.4, "r²SCAN-D4": 1.35, "B2GP-PLYP-D3(BJ)": 1.44}, {"member": "MoO2(OH) (X = OH, hydroxo)", "ωB97M-V": 1.98, "PBE0-D3(BJ)": 1.76, "r²SCAN-D4": 1.66, "B2GP-PLYP-D3(BJ)": 1.8, "CCSD(T)": 1.96}, {"member": "MoO2(OMe) (X = OMe, methoxo)", "ωB97M-V": 1.91, "PBE0-D3(BJ)": 1.68, "r²SCAN-D4": 1.58, "B2GP-PLYP-D3(BJ)": 1.7, "CCSD(T)": 1.87}, {"member": "MoO2(OEt) (X = OEt, ethoxo)", "ωB97M-V": 1.91, "PBE0-D3(BJ)": 1.68, "r²SCAN-D4": 1.58, "B2GP-PLYP-D3(BJ)": 1.71, "CCSD(T)": 1.87}, {"member": "MoO2(OiPr) (X = OiPr, isopropoxo)", "ωB97M-V": 1.9, "PBE0-D3(BJ)": 1.66, "r²SCAN-D4": 1.56, "B2GP-PLYP-D3(BJ)": 1.68, "CCSD(T)": 1.86}, {"member": "MoO2(acac) (X = acac, acetylacetonato)", "note": "The singlet of MoO2(acac)⁻ lies too close to its triplet to be sure of its spin.", "ωB97M-V": 1.3, "PBE0-D3(BJ)": 1.45, "r²SCAN-D4": 1.52, "B2GP-PLYP-D3(BJ)": 1.22}, {"member": "MoO2(Me-amd) (X = Me-amd, N,N'-dimethylacetamidinato)", "ωB97M-V": 1.11, "PBE0-D3(BJ)": 0.96, "r²SCAN-D4": 0.97, "B2GP-PLYP-D3(BJ)": 0.97}], "agreement": {"margin": 0.05, "all methods": {"on_each_member's_sign": {"agree": 17, "disagree": 0}, "on_each_pair's_order": {"agree": 116, "disagree": 7, "too_close_to_tell": 13}}, "PBE0-D3(BJ) against ωB97M-V": {"on_each_member's_sign": {"agree": 17, "disagree": 0}, "on_each_pair's_order": {"agree": 123, "disagree": 0, "too_close_to_tell": 13}, "mean_difference": -0.157, "mean_absolute_difference_as_percent_of_the_mean_size": 8.7, "mean_absolute_difference_in_changes_between_members_as_percent_of_their_mean_size": 16.8}, "r²SCAN-D4 against ωB97M-V": {"on_each_member's_sign": {"agree": 17, "disagree": 0}, "on_each_pair's_order": {"agree": 120, "disagree": 5, "too_close_to_tell": 11}, "mean_difference": -0.239, "mean_absolute_difference_as_percent_of_the_mean_size": 13.2, "mean_absolute_difference_in_changes_between_members_as_percent_of_their_mean_size": 20.7}, "B2GP-PLYP-D3(BJ) against ωB97M-V": {"on_each_member's_sign": {"agree": 17, "disagree": 0}, "on_each_pair's_order": {"agree": 124, "disagree": 1, "too_close_to_tell": 11}, "mean_difference": -0.208, "mean_absolute_difference_as_percent_of_the_mean_size": 10.4, "mean_absolute_difference_in_changes_between_members_as_percent_of_their_mean_size": 16.2}, "CCSD(T) against ωB97M-V": {"on_each_member's_sign": {"agree": 14, "disagree": 0}, "on_each_pair's_order": {"agree": 81, "disagree": 1, "too_close_to_tell": 9}, "mean_difference": -0.0736, "mean_absolute_difference_as_percent_of_the_mean_size": 3.6, "mean_absolute_difference_in_changes_between_members_as_percent_of_their_mean_size": 16.2}}}, {"quantity": "the peak of the total cross section for ionisation by electrons, in Å²", "methods_and_checks": ["The binary-encounter-Bethe (BEB) model, on PySCF's Hartree–Fock orbitals with its threshold moved to DFT's ionisation energy, or on G₀W₀'s levels from ωB97X-D3(BJ). Both have core potentials beyond Ne. On 1 measured peak cross section of a transition metal's compound, BEB on Hartree–Fock's levels is off by 0.30 Å² (2.0%), but that is too few to judge."], "members": [{"member": "MoO2H (X = H)", "BEB on Hartree–Fock's levels": 7.13, "BEB on G₀W₀'s levels": 8.34}, {"member": "MoO2Me (X = Me)", "BEB on Hartree–Fock's levels": 9.5, "BEB on G₀W₀'s levels": 11.2}, {"member": "MoO2Et (X = Et)", "note": "MoO2Et has 1 further Mo–H contact at a bonding distance (2.01 Å).", "BEB on Hartree–Fock's levels": 11.8, "BEB on G₀W₀'s levels": 14.0}, {"member": "MoO2F (X = F)", "BEB on Hartree–Fock's levels": 7.11, "BEB on G₀W₀'s levels": 8.53}, {"member": "MoO2Cl (X = Cl)", "BEB on Hartree–Fock's levels": 9.11, "BEB on G₀W₀'s levels": 10.6}, {"member": "MoO2Br (X = Br)", "BEB on Hartree–Fock's levels": 9.85, "BEB on G₀W₀'s levels": 11.4}, {"member": "MoO2I (X = I)", "BEB on Hartree–Fock's levels": 11.1, "BEB on G₀W₀'s levels": 12.5}, {"member": "MoO2(NH2) (X = NH2, amido)", "BEB on Hartree–Fock's levels": 8.93, "BEB on G₀W₀'s levels": 10.6}, {"member": "MoO2(NMe2) (X = NMe2, dimethylamido)", "BEB on Hartree–Fock's levels": 13.7, "BEB on G₀W₀'s levels": 16.1}, {"member": "MoO2(NEtMe) (X = NEtMe, ethylmethylamido)", "BEB on Hartree–Fock's levels": 16.1, "BEB on G₀W₀'s levels": 18.9}, {"member": "MoO2(NEt2) (X = NEt2, diethylamido)", "BEB on Hartree–Fock's levels": 18.4, "BEB on G₀W₀'s levels": 21.6}, {"member": "MoO2(OH) (X = OH, hydroxo)", "BEB on Hartree–Fock's levels": 8.09, "BEB on G₀W₀'s levels": 9.71}, {"member": "MoO2(OMe) (X = OMe, methoxo)", "BEB on Hartree–Fock's levels": 10.4, "BEB on G₀W₀'s levels": 12.4}, {"member": "MoO2(OEt) (X = OEt, ethoxo)", "BEB on Hartree–Fock's levels": 12.7, "BEB on G₀W₀'s levels": 15.1}, {"member": "MoO2(OiPr) (X = OiPr, isopropoxo)", "BEB on Hartree–Fock's levels": 15.1, "BEB on G₀W₀'s levels": 17.8}, {"member": "MoO2(acac) (X = acac, acetylacetonato)", "BEB on Hartree–Fock's levels": 19.1, "BEB on G₀W₀'s levels": 22.9}, {"member": "MoO2(Me-amd) (X = Me-amd, N,N'-dimethylacetamidinato)", "BEB on Hartree–Fock's levels": 19.4, "BEB on G₀W₀'s levels": 23.1}], "agreement": {"BEB on G₀W₀'s levels against BEB on Hartree–Fock's levels": {"on_each_member's_sign": {"agree": 17, "disagree": 0}, "on_each_pair's_order": {"agree": 134, "disagree": 1, "too_close_to_tell": 1}, "mean_difference": 2.19, "mean_absolute_difference_as_percent_of_the_mean_size": 18.0, "mean_absolute_difference_in_changes_between_members_as_percent_of_their_mean_size": 19.5}}}, {"quantity": "the mean static electronic polarisability, in Å³", "methods_and_checks": ["ωB97M-V without its VV10 term, in PySCF, with all electrons in x2c-TZVPPall and diffuse functions. The polarisability is the electronic part alone, from the dipole in small static fields. The check that follows covers only the members that are marked as within it. On 16 measured polarisabilities (of hydrides, halides, three metallocenes and OsO4), ωB97M-V is off by a mean of 0.31 Å³ (3.6%), which passes the limit of 6% that was set beforehand, as do its trends."], "members": [{"member": "MoO2H (X = H)", "ωB97M-V": 7.05}, {"member": "MoO2Me (X = Me)", "ωB97M-V": 8.95}, {"member": "MoO2Et (X = Et)", "note": "MoO2Et has 1 further Mo–H contact at a bonding distance (2.01 Å).", "ωB97M-V": 10.3}, {"member": "MoO2F (X = F)", "ωB97M-V": 6.35}, {"member": "MoO2Cl (X = Cl)", "ωB97M-V": 8.57}, {"member": "MoO2Br (X = Br)", "ωB97M-V": 9.72}, {"member": "MoO2I (X = I)", "ωB97M-V": 11.8}, {"member": "MoO2(NH2) (X = NH2, amido)", "ωB97M-V": 8.15}, {"member": "MoO2(NMe2) (X = NMe2, dimethylamido)", "ωB97M-V": 12.2}, {"member": "MoO2(NEtMe) (X = NEtMe, ethylmethylamido)", "ωB97M-V": 13.9}, {"member": "MoO2(NEt2) (X = NEt2, diethylamido)", "ωB97M-V": 15.7}, {"member": "MoO2(OH) (X = OH, hydroxo)", "ωB97M-V": 7.2}, {"member": "MoO2(OMe) (X = OMe, methoxo)", "ωB97M-V": 9.37}, {"member": "MoO2(OEt) (X = OEt, ethoxo)", "ωB97M-V": 11.1}, {"member": "MoO2(OiPr) (X = OiPr, isopropoxo)", "ωB97M-V": 12.9}, {"member": "MoO2(acac) (X = acac, acetylacetonato)", "ωB97M-V": 16.8}, {"member": "MoO2(Me-amd) (X = Me-amd, N,N'-dimethylacetamidinato)", "ωB97M-V": 16.0}]}]}